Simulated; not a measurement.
{"formula": "SrCaSn2S4", "space_group": "P2/m", "property": "band gap", "method": {"name": "HSE06, without phonons or spin–orbit coupling, but for the values that name the coupling", "program": "dft", "known_error": "In our tests on 150 semiconductors to which it gave 1 to 4 eV, HSE06 missed the measured gap by 0.3 eV on average, and was up to about 1 eV too narrow in ionic ones."}, "notes": ["The change that spin–orbit coupling makes to the gap is from HSE06 made self-consistent with it.", "Coordinates of k are in the reciprocal axes of the conventional cell."], "structure": {"cell": {"a": 7.148, "b": 4.126, "c": 7.2, "beta": 109.29}, "sites": [["Sr", "1a", 0, 0, 0], ["Ca", "1e", 0.5, 0.5, 0], ["Sn", "1f", 0, 0.5, 0.5], ["Sn", "1g", 0.5, 0, 0.5], ["S", "2m", 0.259, 0, 0.7557], ["S", "2n", 0.257, 0.5, 0.2484]], "relaxed_in": "r²SCAN+rVV10", "starting_structure": "a calculated one from the Alexandria database"}, "values": {"band_gap_eV": 1.76, "gap_type": "direct", "valence_top_at": "zone-boundary point k = (0, 0, 0.5)", "conduction_bottom_at": "zone-boundary point k = (0, 0, 0.5)", "least_direct_gap_eV": 1.76, "band_gap_with_spin_orbit_eV": 1.72, "least_direct_gap_with_spin_orbit_eV": 1.72}, "ground_state": {"method": "r²SCAN+rVV10", "program": "dft", "energy_above_hull_meV_per_atom": 105, "band_gap_eV": 1.43, "band_gap_with_spin_orbit_eV": 1.39, "magnetic_order": "none"}, "run_times": {"this_property": ["HSE06 single point with band energies (8 atoms, 80 k-points, bands at 6 k-points): 26 s on 16 vCPUs (AMD EPYC).", "HSE06 single point (8 atoms, 16 k-points): 8 s on 16 vCPUs (AMD EPYC).", "HSE06+SOC single point (8 atoms, 16 k-points): 28 s on 16 vCPUs (AMD EPYC).", "Together these used 17 vCPU-minutes."]}}